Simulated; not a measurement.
{"formula": "Sr3Pt2O6", "space_group": "C2/c", "property": "surface energy and band edges", "of": {"face": "(0 1 0)", "termination": "Sr2O2, with Sr at 0.20 Å beneath it as cut"}, "method": {"name": "r²SCAN on a slab, with HSE06 for the band edges that are marked so", "program": "dft", "known_error": "In our tests on ten faces, ionisation energies were on average 0.4 eV off in HSE06 and 0.8 in r²SCAN, and up to 1.1 and 1.7 too low (MgO), and seven faces' affinities 0.3 and 0.4 eV off on average, and up to 0.9 and 1.2; the surface energy is untested."}, "notes": ["The band edges are the crystal's own, and leave out the face's states in the gap.", "The cut breaks 24.9 Sr–O (2.45 to 2.96 Å) bonds per nm², for the two new faces together.", "The slab is bare and stoichiometric. A learned potential (PET-OMat) chose its cut and starting positions, from which r²SCAN relaxed it, with its middle held. A reconstruction may have been missed.", "The values leave out spin–orbit coupling.", "The remaining notes are on the crystal's structure and ground state.", "In our tests on compounds of Rh, Ir, Pd, Pt or Au with oxygen or a halogen, the gap in r²SCAN was typically 30 to 50% narrower than HSE06's, which may itself be too wide."], "caution": "Some of these results are doubtful; see the notes after them.", "structure": {"cell": {"a": 9.511, "b": 9.869, "c": 6.77, "beta": 90.96}, "sites": [["Sr", "4e", 0, 0.5913, 0.25], ["Sr", "8f", 0.1826, 0.075, 0.6258], ["Pt", "4c", 0.25, 0.25, 0], ["Pt", "4e", 0, 0.1804, 0.25], ["O", "8f", 0.054, 0.1737, 0.9585], ["O", "8f", 0.1574, 0.4324, 0.0636], ["O", "8f", 0.2148, 0.1849, 0.28]], "relaxed_in": "r²SCAN", "starting_structure": "a guess, made by putting other elements into another crystal's structure, and relaxing or resizing it with learned potentials", "slab": {"atoms": 110, "thickness_A": 24.7, "surface_cell": {"a": 6.77, "b": 9.51, "gamma": 89.0}}}, "values": {"surface_energy_J_per_m2": 1.18, "ionisation_energy_eV": 3.3, "electron_affinity_eV": 1.05, "ionisation_energy_hse06_eV": 4.06, "electron_affinity_hse06_eV": 0.46, "gap_at_face_eV": 2.02, "empty_surface_states_below_conduction_bottom_eV": 0.23, "tensile_surface_stress_averaged_over_directions_N_per_m": 2.5, "outer_atoms_move_out_from_slab_middle_A": {"Sr": -0.14, "O": 0.0}}, "ground_state": {"method": "r²SCAN", "program": "dft", "energy_above_hull_meV_per_atom": 0, "magnetic_order": "none"}, "notes_on_the_results": {"notes": ["The lowest of the face's empty states lies only 1.28 eV under the vacuum level, and so may reach well outside the face.", "Another cut of this face gives 1.51 J/m²."]}, "run_times": {"this_property": ["The learned potential PET-OMat, first guess at the structure, which DFT may not use (22 atoms): 9 s on 4 vCPUs (AMD EPYC).", "The learned potential PET-OMat, screening and relaxations of candidate slabs, 3 runs (at most 128 atoms): from 67 s (1 face) to 8.8 min (15 faces) on 16 vCPUs, summing to 12 min.", "r²SCAN relaxation in a fixed cell, 9 runs (cell with vacuum): from 31 s (66 atoms, 6 k-points, 5 steps) to 12 min (66 atoms, 36 k-points, 7 steps) on 16 vCPUs (Intel Xeon), summing to 26 min.", "r²SCAN single point, 15 runs: from 18 s (22 atoms, 105 k-points) to 8.1 min (44 atoms, 64 k-points, cell with vacuum) on 16 vCPUs (Intel Xeon), summing to 26 min.", "r²SCAN single point, 3 runs (22 atoms): from 12 s (54 k-points) to 30 s (45 k-points) on 4 vCPUs, summing to 62 s.", "r²SCAN single point with band energies, 4 runs (cell with vacuum): from 1.9 min (110 atoms, 9 k-points, bands at 17 k-points) to 14 min (66 atoms, 64 k-points, bands at 20 k-points) on 16 vCPUs (Intel Xeon), summing to 24 min.", "r²SCAN single point with band energies, 2 runs (22 atoms, bands at 1 k-point): 15 s (3×3×3 k-mesh) and 22 s (32 k-points) on 4 vCPUs (Intel Xeon).", "HSE06 single point with band energies (22 atoms, 32 k-points, bands at 2 k-points): 38 s on 16 vCPUs (AMD EPYC).", "HSE06 single point, 4 runs (cell with vacuum): from 2.1 min (66 atoms, 4 k-points) to 11 min (66 atoms, 6 k-points) on 16 vCPUs (Intel Xeon), summing to 20 min.", "Together these used 29 vCPU-hours.", "These runs were for 4 cuts of its faces together."]}}